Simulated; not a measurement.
{"formula": "AgNiIrF6", "space_group": "P-31c", "property": "magnetic ordering temperature, exchange couplings and magnons", "method": {"name": "r²SCAN+U (U = 2.4 eV on Ni) fit to collinear orders' energies, with a classical Monte Carlo", "program": "The DFT code and UppASD 6.0.2", "known_error": "On oxides and fluorides with a U it was mostly too low, and came within a quarter of the measured ordering temperature for 7 of 9 in our first test but only 1 of 11 in a second, where it gave 0.1 to 2 times the measured one, and it was far too high for a ferromagnetic iodide."}, "notes": ["These values belong to the calculated collinear order, which may well not be the real one, and another order would have others.", "The couplings are from the energies of collinear orders, with the relaxed crystal held. 10 runs were made, in cells of up to 36 atoms. The k-meshes have 24 to 48 points.", "The model leaves out anisotropy, which can hold a collinear order against a small gain.", "The Curie–Weiss temperature is much rougher than an ordering temperature, and can have the wrong sign where couplings compete.", "A coupling's neighbours are the number of such pairs that an atom of its first site has, on average.", "With the same couplings, quantum spins S would have mean-field and Curie–Weiss temperatures (S + 1)/S times as large as these classical ones.", "With a U the couplings and magnons may still be too strong. Classical spins order too low, which can hide that in the temperature.", "The values leave out spin–orbit coupling.", "The remaining notes are on the crystal's structure and ground state.", "In our tests on five chlorides and bromides, the gap in r²SCAN with a U was up to 1.5 eV too narrow. We have tested no fluoride, whose gap may be several eV too narrow.", "With spin–orbit coupling a gap in r²SCAN+U is usually too narrow, so it needn't be nearer the real one than the gap without.", "r²SCAN+U can choose the wrong magnetic order, or give one to a crystal that really has none."], "caution": "Some of these results are doubtful; see the notes after them.", "structure": {"cell": {"a": 5.334, "c": 10.361}, "sites": [["Ag", "2b", 0, 0, 0], ["Ni", "2c", "1/3", "2/3", 0.25], ["Ir", "2d", "2/3", "1/3", 0.25], ["F", "12i", -0.0001, 0.3557, 0.6482]], "relaxed_in": "r²SCAN+U (U = 2.4 eV on Ni)", "starting_structure": "a calculated one from the Alexandria database"}, "values": {"neel_temperature_K": null, "mean_field_temperature_K": null, "curie_weiss_temperature_K": -1.5, "model_keeps_the_order": false, "magnon_bandwidth_meV": null, "mean_spins_with_what_they_induce_μB": {"Ni": 2.0}, "chief_couplings": [{"pair": "Ni–Ni", "distance_Å": 5.33, "neighbours": 6, "spins": "parallel", "J_meV": -0.03}, {"pair": "Ni–Ni", "distance_Å": 6.03, "neighbours": 6, "spins": "opposed", "J_meV": -0.03}, {"pair": "Ni–Ni", "distance_Å": 8.05, "neighbours": 6, "spins": "opposed", "J_meV": 0.0}]}, "ground_state": {"method": "r²SCAN+U", "program": "dft", "energy_above_hull_meV_per_atom": 51, "magnetic_order": "antiferromagnetic", "kind_of_order_is_decided_in_this_method": false}, "notes_on_the_results": {"notes": ["They are fitted to E = −Σ J e·e over pairs of unit vectors, so a positive J favours parallel spins. There are 3 couplings, out to 8.0 Å, which take in those of longer bonds. The fit misses the energies by 0.00 meV per spin, where those energies span 0.26 meV per spin. One of the orders lies 0.08 meV per spin below the calculated order.", "All of one atom's couplings add up to: Ni −0.02 meV. In such a sum each counts as positive where it favours this order. In the model, parallel spins lie 0.18 meV per spin above this order, with the structure held.", "Cooled in UppASD, the model ends in another collinear order, 0.08 meV per spin below this order. In that state the Ni–Ni pairs at 5.33 Å that are parallel in this order have a mean cosine of −0.33, and the Ni–Ni pairs at 6.03 Å that are opposed in this order have a mean cosine of −0.33.", "In a classical Monte Carlo (UppASD) the cooled state orders at 0.23 K, against 0.56 K in mean field. Since that state isn't the collinear order that was calculated, neither of its temperatures is given as a value.", "The remaining notes are on the crystal's structure and ground state.", "The magnetic order is undecided, since the lowest states are too close to rank with confidence.", "The gap depends on the order: in r²SCAN+U and on the same k-points, another state, with a net moment of 2.0 μB per formula unit, has a gap that is 0.05 eV narrower."]}, "run_times": {"this_property": ["r²SCAN+U single point, 2 runs (18 atoms, 48 k-points, spin-polarised): 17 to 26 s each on 4 vCPUs (AMD EPYC).", "r²SCAN+U single point, 8 runs (36 atoms, spin-polarised): from 14 s to 37 s (both of those: 24 k-points) on 16 vCPUs (AMD EPYC), summing to 2.8 min.", "UppASD, classical Heisenberg Monte Carlo temperature scan with the model's ground state (2 spins and 18 couplings per cell, supercells of some thousands of spins): 20 s on 16 vCPUs (Intel Xeon).", "Together these used 53 vCPU-minutes."]}}